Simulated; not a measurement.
{"formula": "La3AgAu3", "space_group": "Imm2", "property": "electric field gradients and quadrupole couplings", "method": {"name": "r²SCAN", "program": "dft", "known_error": "These runs use's own PAW data, which differ from the ground state's."}, "notes": ["The gradients are for atoms at rest. Vzz is the tensor's principal value of largest size. A coupling is the size of eQVzz/h, for the isotope's tabulated quadrupole moment Q (Stone, IAEA, INDC(NDS)-0833, 2021). A site's number counts its element's sites in the structure's order.", "Spin–orbit coupling is left out, which can move the gradients at and beside Au. In our tests it moved some heavy elements' by next to nothing, and Bi's in Bi₂Se₃ by over half.", "At La1, La2, La3 and Ag, a coarser mesh of k-points may change the gradient by up to a quarter, or by 0.04 × 10²¹ V/m² where it is small."], "caution": "Some of these results are doubtful; see the notes after them.", "values": {"sites": {"La1": {"Vzz_1e21_V_per_m2": -3.65, "asymmetry": 0.14, "isotope": "139La", "quadrupole_coupling_size_MHz": 18.2, "highest_NQR_line_MHz": 3.89}, "La2": {"Vzz_1e21_V_per_m2": -3.75, "asymmetry": 0.19, "isotope": "139La", "quadrupole_coupling_size_MHz": 18.7, "highest_NQR_line_MHz": 3.98}, "La3": {"Vzz_1e21_V_per_m2": -5.31, "asymmetry": 0.27, "isotope": "139La", "quadrupole_coupling_size_MHz": 26.4, "highest_NQR_line_MHz": 5.62}, "Ag": {"Vzz_1e21_V_per_m2": 12.4, "asymmetry": 0.47}, "Au1": {"Vzz_1e21_V_per_m2": -32.5, "asymmetry": 0.94, "Vzz_axis": "along c", "isotope": "197Au", "quadrupole_coupling_size_MHz": 429, "highest_NQR_line_MHz": 244}, "Au2": {"Vzz_1e21_V_per_m2": -33.1, "asymmetry": 0.95, "Vzz_axis": "along c", "isotope": "197Au", "quadrupole_coupling_size_MHz": 438, "highest_NQR_line_MHz": 250}, "Au3": {"Vzz_1e21_V_per_m2": 26.0, "asymmetry": 0.4, "Vzz_axis": "along a", "isotope": "197Au", "quadrupole_coupling_size_MHz": 344, "highest_NQR_line_MHz": 176}}}, "structure": {"cell": {"a": 4.035, "b": 4.509, "c": 20.686}, "sites": [["La", "2a", 0, 0, 0], ["La", "2a", 0, 0, 0.3654], ["La", "2b", 0, 0.5, 0.175], ["Ag", "2b", 0, 0.5, 0.7475], ["Au", "2a", 0, 0, 0.5258], ["Au", "2a", 0, 0, 0.8342], ["Au", "2b", 0, 0.5, 0.6166]], "relaxed_in": "r²SCAN", "starting_structure": "a calculated one from the Alexandria database"}, "ground_state": {"method": "r²SCAN", "program": "dft", "energy_above_hull_meV_per_atom": 36, "magnetic_order": "none"}, "notes_on_the_results": {"notes": ["By Löwdin's projections in the DFT code, Au1's d orbitals hold 9.57 electrons, and dxy + dx²−y² − (dxz + dyz)/2 − dz² is −0.02, with z along the axis of Vzz; Au2's d orbitals hold 9.59 electrons, and dxy + dx²−y² − (dxz + dyz)/2 − dz² is −0.03, with z along the axis of Vzz; Au3's d orbitals hold 9.60 electrons, and dxy + dx²−y² − (dxz + dyz)/2 − dz² is 0.00, with z along the axis of Vzz. These counts move charge from anions to cations, so they compare only between sites with like neighbours, and to about 0.03 electron. A positive imbalance makes Vzz more positive, but uneven p orbitals, which aren't counted, often outweigh it.", "The gradient at Au1, Au2 and Au3 is less sure than the known error says. Those of linear gold(I) were 11 to 38% too small, and those of square-planar gold(III) up to 1.9 mm/s off, most of all where the measured one is near zero.", "Where the asymmetry is near 1, Vzz's sign and axis say little."]}, "run_times": {"this_property": ["r²SCAN single point with electric field gradients (7 atoms, 2,160 k-points): 4.7 min on 4 vCPUs (Intel Xeon).", "r²SCAN single point with electric field gradients on a coarser k-mesh as a check (7 atoms, 1,024 k-points): 2.8 min on 4 vCPUs (Intel Xeon).", "r²SCAN single point (7 atoms, 480 k-points): 51 s on 4 vCPUs (AMD EPYC).", "Together these used 34 vCPU-minutes."]}}